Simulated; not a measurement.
{"formula": "LaSn3S6", "space_group": "P2_1/m", "property": "surface energy and work function", "of": {"face": "(1 0 0)", "termination": "Sn, with S at 1.23 Å beneath it as cut"}, "method": {"name": "r²SCAN+rVV10 on a slab", "program": "dft", "known_error": "In our r²SCAN tests, work functions were 0.2 eV too low on average and up to 0.7 (37 faces of 16 crystals), and five elements' mean surface energies within 21% of measurement; compounds' are untested."}, "notes": ["The surface stress is rough: in our test on one face of a metal, it went from 0.8 to 1.9 N/m with the mesh and the thickness.", "The cut isn't flat, but goes round some atoms.", "The cut breaks 13.0 Sn–S (2.58 to 2.85 Å) bonds per nm², for the two new faces together.", "The slab is bare and stoichiometric. A learned potential (PET-OMat) chose its cut and starting positions, from which r²SCAN+rVV10 relaxed it. A reconstruction may have been missed, and no other thickness was tried.", "The values leave out spin–orbit coupling."], "caution": "Some of these results are doubtful; see the notes after them.", "structure": {"cell": {"a": 11.379, "b": 3.951, "c": 11.725, "beta": 114.98}, "sites": [["La", "2e", 0.1522, 0.25, 0.4169], ["Sn", "2e", 0.216, 0.25, 0.7701], ["Sn", "2e", 0.4737, 0.25, 0.3412], ["Sn", "2e", 0.8711, 0.25, 0.9883], ["S", "2e", 0.2397, 0.25, 0.1673], ["S", "2e", 0.4075, 0.25, 0.7073], ["S", "2e", 0.6491, 0.25, 0.5713], ["S", "2e", 0.6905, 0.25, 0.0732], ["S", "2e", 0.8801, 0.25, 0.4068], ["S", "2e", 0.9982, 0.25, 0.7707]], "relaxed_in": "r²SCAN+rVV10", "starting_structure": "a calculated one from the Alexandria database", "slab": {"atoms": 40, "thickness_A": 20.6, "surface_cell": {"a": 3.95, "b": 11.72, "gamma": 90.0}}}, "values": {"surface_energy_J_per_m2": 0.29, "work_function_eV": 5.17, "tensile_surface_stress_averaged_over_directions_N_per_m": 0.7, "outer_atoms_move_out_from_slab_middle_A": {"Sn": -0.24}}, "ground_state": {"method": "r²SCAN+rVV10", "program": "dft", "energy_above_hull_meV_per_atom": 89, "magnetic_order": "none"}, "notes_on_the_results": {"notes": ["The atoms of so soft a crystal can stay where the learned potential left them, with forces under the limit, so the outer atoms' moves are unsure."]}, "run_times": {"this_property": ["The learned potential PET-OMat, first guess at the structure, which DFT may not use (20 atoms): 13 s on 4 vCPUs (Intel Xeon).", "The learned potential PET-OMat, screening and relaxations of candidate slabs, 3 runs (at most 112 atoms): from 57 s (1 face) to 6.2 min (13 faces) on 16 vCPUs, summing to 8.6 min.", "r²SCAN+rVV10 relaxation in a fixed cell, 3 runs (cell with vacuum): from 45 s (20 atoms, 40 k-points, 7 steps) to 4.2 min (80 atoms, 15 k-points, 9 steps) on 16 vCPUs (Intel Xeon), summing to 8.8 min.", "r²SCAN+rVV10 single point, 6 runs: from 15 s (20 atoms, 70 k-points, cell with vacuum) to 3.1 min (80 atoms, 35 k-points, cell with vacuum) on 16 vCPUs, summing to 6.4 min.", "Together these used 6.3 vCPU-hours.", "These runs were for 3 cuts of its faces together."]}}